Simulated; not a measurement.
{"formula": "Cu2FeCrO4", "space_group": "P-3m1", "property": "relaxed structure and formation energy", "method": {"name": "r²SCAN+U (U = 2.5 eV on Fe and 1 eV on Cr)", "program": "dft", "known_error": "On oxides and halides with a U in our tests, it missed measured formation enthalpies by 0.03 eV per atom and volumes by 1% on average. Its competing phases and elements may have used one too. Put on one zero, their energies agreed within 0.13 meV per atom in nine of ten, but about one magnetic run in fifty ended in another state."}, "notes": ["A learned potential took the relaxation's first steps, and DFT finished it. No distortion of lower symmetry was looked for, except any that an order of spins or orbitals brings, so the crystal may be unstable against one.", "The hull is built from a list of measured and predicted phases of these elements, in the same method. Most of those were relaxed by a learned potential and then loosely by DFT, which in a few left the potential's cell as it was.", "The energies of the metals with a U, and of O₂, F₂ and Cl₂, each have a shift that is fitted to measured formation enthalpies.", "A label such as O1 counts that element's sites, in the structure's order.", "The formation energy is relative to fcc Cu, Fe's fitted energy, Cr's fitted energy and O₂'s fitted energy.", "Our list of phases has no other structure of this formula, so none was compared.", "r²SCAN binds monovalent Cu in oxides too weakly against divalent Cu and the metal, by about 0.1 eV for each Cu atom in our test against measurement. So it makes Cu₂O unstable against CuO and Cu, though the real one is stable.", "In our tests on oxides, the gap in r²SCAN with a U missed measured ones by 0.5 eV on average, and was about as often too wide as too narrow.", "r²SCAN+U can choose the wrong magnetic order, or give one to a crystal that really has none."], "caution": "Some of these results are doubtful; see the notes after them.", "structure": {"cell": {"a": 3.012, "c": 11.391}, "sites": [["Cu", "2d", "1/3", "2/3", 0.2522], ["Fe", "1a", 0, 0, 0], ["Cr", "1b", 0, 0, 0.5], ["O", "2d", "1/3", "2/3", 0.0918], ["O", "2d", "1/3", "2/3", 0.4132]], "relaxed_in": "r²SCAN+U (U = 2.5 eV on Fe and 1 eV on Cr)", "before_relaxation": {"source": "a calculated one from the Open Quantum Materials Database", "space_group": "P-3m1", "cell": {"a": 3.006, "c": 11.458}, "sites": [["Cu", "2d", "1/3", "2/3", 0.2502], ["Fe", "1a", 0, 0, 0], ["Cr", "1b", 0, 0, 0.5], ["O", "2d", "1/3", "2/3", 0.0909], ["O", "2d", "1/3", "2/3", 0.4106]]}}, "values": {"formation_energy_eV_per_atom": -1.502, "energy_above_hull_meV_per_atom": 8, "band_gap_eV": 0.94, "gap_is_direct": true, "least_direct_gap_eV": 0.94, "density_g_per_cm3": 5.54, "volume_Å3_per_atom": 11.19, "magnetic_order": "ferrimagnetic", "kind_of_order_is_decided_in_this_method": false, "dimensions_of_bonding": 3, "is_polar": false, "nearest_neighbours_Å": {"Cu–O": 1.83, "Cr–O": 2.0, "Fe–O": 2.03}, "neighbours": {"Cu": "2 O at 1.83 Å (180° apart)", "Fe": "6 O at 2.03 Å [FeO₆ octahedron, angles 84 to 96°]", "Cr": "6 O at 2.00 Å [CrO₆ octahedron, angles 82 to 98°]", "O1": "1 Cu at 1.83 Å and 3 Fe at 2.03 Å", "O2": "1 Cu at 1.83 Å and 3 Cr at 2.00 Å"}, "shortest_distances_of_other_pairs_Å": {"Cu–Cu": 3.01, "Fe–Fe": 3.01, "Cr–Cr": 3.01, "Cu–Cr": 3.32, "Cu–Fe": 3.36}, "lowest_mixture_of_other_formulas": [{"formula": "CuCrO2", "space_group": "P6_3/mmc", "share_of_atoms": 0.5, "formation_energy_eV_per_atom": -1.746, "structure_is_from": "the Materials Project"}, {"formula": "Fe2O3", "space_group": "R-3c", "share_of_atoms": 0.312, "formation_energy_eV_per_atom": -1.703, "structure_is_from": "the Materials Project"}, {"formula": "CuO", "space_group": "C2/c", "share_of_atoms": 0.125, "formation_energy_eV_per_atom": -0.845, "structure_is_from": "the Materials Project"}, {"formula": "Cu", "share_of_atoms": 0.062}], "energy_above_that_mixture_meV_per_atom": 8}, "notes_on_the_results": {"notes": ["Through its 6 O, Fe shares edges with 6 Fe. Through its 6 O, Cr shares edges with 6 Cr. That count leaves out Cu.", "The magnetic order is undecided, since the lowest states are too close to rank with confidence.", "The gap depends on the order: in r²SCAN+U and on the same k-points, another state, with a net moment of 3.0 μB per formula unit, has a gap that is 0.20 eV wider.", "Occupations of the d shells' natural orbitals, out of 1 for each spin, with U = 1 eV on Cr and 2.5 eV on Fe: Fe, majority 1.00 × 3, 0.99 × 2 and minority 0.28 × 2, 0.09 × 2, 0.07; Cr, majority 0.98 × 3, 0.32 × 2 and minority 0.23 × 2, 0.09 × 2, 0.08.", "The band gap is direct, at L. Both edges of the gap belong to the minority spin. The conduction bands are as low at M, to within 0.01 eV."]}, "run_times": {"relaxation_and_ground_state": ["The learned potential PET-OMat, first guess at the structure, which DFT may not use (8 atoms): 10 s on 4 vCPUs (AMD EPYC).", "r²SCAN+U single point, 8 runs (spin-polarised): from 8 s (8 atoms, 225 k-points, light settings) to 23 s (16 atoms, 144 k-points, light settings) on 4 vCPUs (AMD EPYC), summing to 1.8 min.", "r²SCAN+U single point, 7 runs (spin-polarised): from 10 s (16 atoms, 150 k-points, light settings) to 68 s (32 atoms, 144 k-points) on 16 vCPUs (AMD EPYC), summing to 2.9 min.", "r²SCAN+U relaxation, 2 runs (8 atoms, spin-polarised): 18 s (128 k-points, 6 steps) and 22 s (225 k-points, 5 steps) on 4 vCPUs (AMD EPYC).", "r²SCAN+U relaxation (32 atoms, 24 k-points, spin-polarised, 4 steps): 27 s on 16 vCPUs (AMD EPYC).", "r²SCAN+U single point, 2 runs (8 atoms): 10 s (225 k-points, light settings) and 17 s (128 k-points, spin-polarised) on 4 vCPUs (AMD EPYC).", "r²SCAN+U search for the lowest filling of the orbitals (8 atoms, 36 k-points, spin-polarised, light settings): 65 s on 4 vCPUs (AMD EPYC).", "r²SCAN+U single point with band energies (8 atoms, 576 k-points, bands at 165 k-points, spin-polarised): 15 s on 16 vCPUs (AMD EPYC).", "r²SCAN+U single point with band energies (8 atoms, 576 k-points, bands at 45 k-points, spin-polarised): 23 s on 4 vCPUs (AMD EPYC).", "Together these used 75 vCPU-minutes."]}}